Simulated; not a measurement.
{"formula": "TlAuPuSe3", "space_group": "Cmcm", "property": "effective masses", "method": {"name": "r²SCAN+rVV10 without spin–orbit coupling or phonons, as the bare bands' conductivity masses, averaged over each edge's carriers at 300 K", "program": "The DFT code and BoltzTraP2 26.3.1", "known_error": "We have no test on magnets or on bands as narrow as its electrons', whose masses depend strongly on the functional, and whose real carriers often hop as small polarons."}, "notes": ["A carrier's mass is the harmonic mean over directions.", "The distance to the next band is the least at one k-point, among the states within 0.1 eV of the edge.", "A density-of-states mass is that of one band with both spins which would hold as many carriers.", "The moments are held in their order, which a real crystal may have lost at 300 K. Another order, even of nearly the same energy, can halve or double a heavy mass.", "In reality an actinide's 5f bands are much changed by spin–orbit coupling and by correlation, which are left out, so the figures for any edge that is made of them are only a rough guide.", "Coordinates of k are in the reciprocal axes of the conventional cell.", "The remaining notes are on the crystal's structure and ground state.", "A partly filled 5f shell has several states in r²SCAN, and a calculation can end in one that is up to 0.1 eV per atom above the lowest, with another gap and another ranking of the magnetic orders.", "r²SCAN puts the filled 5f levels of plutonium too high and the empty ones too low, so the real gap may be much wider than r²SCAN's.", "With spin–orbit coupling a gap in r²SCAN+rVV10 is usually too narrow, so it needn't be nearer the real one than the gap without.", "r²SCAN+rVV10 can choose the wrong magnetic order, or give one to a crystal that really has none."], "caution": "Some of these results are doubtful; see the notes after them.", "structure": {"cell": {"a": 4.179, "b": 14.027, "c": 10.749}, "sites": [["Tl", "4c", 0, 0.2502, 0.25], ["Au", "4c", 0, 0.5587, 0.25], ["Pu", "4a", 0, 0, 0], ["Se", "4c", 0, 0.9337, 0.25], ["Se", "8f", 0, 0.3651, 0.5363]], "relaxed_in": "r²SCAN+rVV10", "starting_structure": "a calculated one from the Alexandria database"}, "values": {"electron_mass_mₑ": 8.0, "electron_masses_by_direction_mₑ": {"along a": 3.6, "along c": 14, "along b": 40}, "electron_density_of_states_mass_mₑ": 6.3, "effective_density_of_conduction_states_at_300_K_per_cm3": 3.9e+20, "conduction_bottom_at": "near k = (0.44, 1, 0)", "distance_to_the_next_conduction_band_of_its_spin_eV": 0.0, "distance_to_the_conduction_bottom_of_the_other_spin_eV": 1.32, "hole_mass_mₑ": 1.5, "hole_masses_by_direction_mₑ": {"along a": 1.2, "along b": 1.3, "along c": 2.2}, "hole_density_of_states_mass_mₑ": 1.4, "effective_density_of_valence_states_at_300_K_per_cm3": 4.1e+19, "valence_top_at": "Γ", "distance_to_the_next_valence_band_of_its_spin_eV": 0.01, "distance_to_the_valence_top_of_the_other_spin_eV": 0.1}, "ground_state": {"method": "r²SCAN+rVV10", "program": "dft", "energy_above_hull_meV_per_atom": 16, "magnetic_order": "ferromagnetic", "kind_of_order_is_decided_in_this_method": false}, "notes_on_the_results": {"notes": ["Spin–orbit coupling, which is left out, takes much of r²SCAN+rVV10's gap, so the real masses may be far from these, and even several times lighter.", "HSE06 puts the conduction bottom near k = (0.33, 1, 0), so the electrons' masses may differ from these.", "The gap of these bands, 0.10 eV, is well under HSE06's, 0.21, so their edges may be other states than the real ones, or have other shapes.", "The remaining notes are on the crystal's structure and ground state.", "The ground state's moments on plutonium are the spins alone, without the orbital moments that spin–orbit coupling brings. The real moments on plutonium, and their order, may be quite different, or they may vanish.", "The magnetic order is undecided, since the states that were compared may fill their orbitals differently."]}, "run_times": {"this_property": ["r²SCAN+rVV10 single point with band energies, 6 runs (12 atoms, 144 k-points, spin-polarised): from 5.9 min (bands at 63 k-points) to 10 min (bands at 320 k-points) on 16 vCPUs (Intel Xeon), summing to 47 min.", "BoltzTraP2, band interpolation and Boltzmann transport (12 atoms, 14 bands, 559 irreducible k-points): 14 s on 4 vCPUs (Intel Xeon).", "Together these used 12 vCPU-hours."]}}